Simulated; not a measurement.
{"formula": "Sr2B5O9(OH)·H2O", "space_group": "P1", "property": "surface energy and band edges", "of": {"face": "(1 0 1)", "terminations": ["O (out of BO3), with SrO (out of SrO2H) at 0.47 Å, B (out of BH2) at 0.69 Å, B (out of BO) at 1.28 Å, 2 O (out of 3 O) at 1.48 Å, O at 2.28 Å, B2O (out of SrB2O) at 2.55 Å, O at 2.65 Å, O at 2.79 Å, Sr (out of SrO) at 3.01 Å and BOH2 at 3.23 Å beneath it as cut", "O (out of SrO), with Sr (out of SrB2O) at 0.58 Å, B at 1.28 Å, O (out of 3 O) at 1.57 Å, O (out of BO) at 1.83 Å, O at 2.24 Å, 2 H (out of BH2) at 2.38 Å, OH (out of SrO2H) at 2.54 Å, BO2 (out of BO3) at 3.01 Å and Sr at 3.29 Å beneath it as cut"]}, "method": {"name": "r²SCAN on a slab", "program": "dft"}, "notes": ["The cut isn't flat, but goes round some atoms.", "The slab's two sides differ, so its energy and stress are their means, and any pair of numbers is in the order of the terminations.", "The slab is bare and stoichiometric. A learned potential (PET-OMat) chose its cut.", "The remaining notes are on the crystal's structure and ground state.", "The gap in r²SCAN is typically 20 to 30% too narrow, by our tests."], "caution": "Some of these results are doubtful; see the notes after them.", "structure": {"cell": {"a": 6.495, "b": 6.512, "c": 11.329, "alpha": 88.33, "beta": 86.12, "gamma": 61.37}, "sites": [["Sr", "1a", 0, 0, 0], ["Sr", "1a", 0.0033, 0.813, 0.4759], ["Sr", "1a", 0.4132, 0.9532, 0.6879], ["Sr", "1a", 0.4126, 0.4544, 0.1946], ["H", "1a", 0.925, 0.6468, 0.7259], ["H", "1a", 0.9633, 0.2597, 0.2273], ["H", "1a", 0.8685, 0.2076, 0.7617], ["H", "1a", 0.8976, 0.7481, 0.2353], ["H", "1a", 0.9232, 0.9395, 0.7349], ["H", "1a", 0.9198, 1.0316, 0.233], ["B", "1a", 0.3119, 0.3432, 0.9563], ["B", "1a", 0.353, 0.1617, 0.4163], ["B", "1a", 0.4028, 0.4138, 0.7477], ["B", "1a", 0.4158, 0.9181, 0.2393], ["B", "1a", 0.4949, 0.6029, 0.9089], ["B", "1a", 0.493, 0.4109, 0.5218], ["B", "1a", 0.5301, 0.9153, 0.0144], ["B", "1a", 0.5754, 0.7247, 0.4329], ["B", "1a", 0.8715, 0.5236, 0.9949], ["B", "1a", 0.9055, 0.3313, 0.4746], ["O", "1a", 0.0163, 0.7919, 0.2487], ["O", "1a", 0.0963, 0.3571, 0.0148], ["O", "1a", 0.1381, 0.1691, 0.4789], ["O", "1a", 0.3097, 0.3139, 0.8276], ["O", "1a", 0.3185, 0.5623, 0.9772], ["O", "1a", 0.3363, 0.1367, 0.2852], ["O", "1a", 0.3727, 0.372, 0.4266], ["O", "1a", 0.3987, 0.3584, 0.6333], ["O", "1a", 0.4004, 0.881, 0.1228], ["O", "1a", 0.4413, 0.8475, 0.9156], ["O", "1a", 0.441, 0.6571, 0.5192], ["O", "1a", 0.497, 0.5499, 0.7811], ["O", "1a", 0.5033, 0.7252, 0.3109], ["O", "1a", 0.5109, 0.1457, 0.0079], ["O", "1a", 0.5511, 0.9525, 0.4603], ["O", "1a", 0.7306, 0.4449, 0.9512], ["O", "1a", 0.7499, 0.2541, 0.5118], ["O", "1a", 0.7867, 0.7529, 0.0234], ["O", "1a", 0.8305, 0.5535, 0.4344], ["O", "1a", 0.8507, 0.2111, 0.2076], ["O", "1a", 0.8512, 0.7934, 0.6846], ["O", "1a", 0.9887, 0.0471, 0.7706]], "relaxed_in": "r²SCAN", "starting_structure": "a measured one from the Crystallography Open Database", "slab": {"atoms": 126, "thickness_A": 15.6, "surface_cell": {"a": 6.51, "b": 12.67, "gamma": 102.7}}}, "values": {"mean_surface_energy_J_per_m2": null, "ionisation_energy_eV": null, "electron_affinity_eV": null}, "ground_state": {"method": "r²SCAN", "program": "dft", "energy_above_hull_meV_per_atom": 0, "magnetic_order": "none"}, "notes_on_the_results": {"notes": ["As cut, the slab has an electric field inside, from a polar cut or from charge that passes between its sides, and it wasn't relaxed. Another termination of this face needn't have one. Such a field tilts a slab's levels, and makes its energy depend on its thickness. So its figures are unreliable, and none is given as a value.", "The cut breaks 14.9 Sr–O (2.51 to 2.96 Å) and 3.7 B–O (1.47 to 1.51 Å) bonds per nm², besides 1.2 Sr–O (3.08 Å) contacts and 1.2 H···O (2.29 Å) hydrogen bonds, for the two new faces together."], "on_the_method": {"known_error": "None applies, since it gives no value."}}, "run_times": {"this_property": ["The learned potential PET-OMat, first guess at the structure, which DFT may not use (42 atoms): 25 s on 4 vCPUs (AMD EPYC).", "The learned potential PET-OMat, screening and relaxations of candidate slabs, 7 runs: from 3.5 min (at most 128 atoms, 1 face) to 22 min (at most 128 atoms, 13 faces) on 16 vCPUs (AMD EPYC), summing to 59 min.", "r²SCAN single point, 30 runs: from 15 s (42 atoms, 40 k-points) to 13 min (210 atoms, 45 k-points, cell with vacuum) on 16 vCPUs, summing to 90 min.", "r²SCAN single point with band energies, 2 runs (42 atoms, bands at 1 k-point): 11 s (24 k-points) and 11 s (18 k-points) on 16 vCPUs (AMD EPYC).", "HSE06 single point with band energies (42 atoms, 18 k-points, bands at 2 k-points): 41 s on 16 vCPUs (Intel Xeon).", "Together these used 40 vCPU-hours.", "These runs were for 10 cuts of its faces together."]}}